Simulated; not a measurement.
{"formula": "Y2GaSnGe", "space_group": "Pmmn", "property": "relaxed structure and formation energy", "method": {"name": "r²SCAN", "program": "dft", "known_error": "On alloys and other crystals with few anions or none in our tests, it missed measured formation enthalpies by 0.05 eV per atom and volumes by 1.5% on average. Its competing phases and elements may have used any of our builds. Put on one zero, their energies agreed within 0.13 meV per atom in nine of ten, but about one magnetic run in fifty ended in another state."}, "notes": ["A learned potential took the relaxation's first steps, and DFT finished it. No distortion of lower symmetry was looked for, except any that an order of spins or orbitals brings, so the crystal may be unstable against one.", "The values with spin–orbit coupling rest on a further run, with no atom moved. All the others leave it out.", "The hull is built from a list of measured and predicted phases of these elements, in the same method. Most of those were relaxed by a learned potential and then loosely by DFT, which in a few left the potential's cell as it was.", "In our tests the cohesive energies of 22 transition metals missed by 0.4 eV per atom on average, and a compound carries its elements' errors in proportion.", "The states at the Fermi level are averaged over about 0.1 eV.", "Our list of phases has no other structure of this formula, so none was compared.", "r²SCAN puts grey tin, the reference for Sn, about 0.1 eV per atom too far below white tin, the metal (against the real difference in Mehl et al., arXiv:2010.07168). So a metal's formation energy can be about 0.1 eV too high for each Sn atom, as our fit to measured intermetallics also finds, with a wide scatter. That changes its energy above the hull only where elemental Sn is a competing phase."], "values": {"formation_energy_eV_per_atom": -0.745, "energy_above_hull_meV_per_atom": 69, "cohesive_energy_eV_per_atom": 4.39, "band_gap_eV": 0.0, "states_at_fermi_level_per_eV_per_atom": 0.44, "unenhanced_sommerfeld_coefficient_mJ_per_K2_per_mol_of_atoms": 1.04, "density_g_per_cm3": 6.27, "volume_Å3_per_atom": 23.24, "magnetic_order": "none", "formation_energy_with_spin_orbit_eV_per_atom": -0.745, "band_gap_with_spin_orbit_eV": 0.0, "states_at_fermi_level_with_spin_orbit_per_eV_per_atom": 0.44, "dimensions_of_bonding": 3, "is_polar": false, "nearest_neighbours_Å": {"Ga–Ge": 2.49, "Ga–Sn": 2.76, "Y–Ge": 3.08}, "neighbours": {"Y": "3 Ge (2 at 3.08 and 1 at 3.11 Å), 3 Ga (2 at 3.11 and 1 at 3.12 Å), 4 Sn (2 at 3.24, 1 at 3.58 and 1 at 3.79 Å) and 5 Y (1 at 3.77, 2 at 3.82 and 2 at 3.89 Å)", "Ga": "1 Ge at 2.49 Å, 2 Sn at 2.76 Å and 6 Y (4 at 3.11 and 2 at 3.12 Å)", "Sn": "2 Ga at 2.76 Å, 2 Ge at 2.97 Å and 6 Y (4 at 3.24 and 2 at 3.58 Å) [2 more Y at 3.79 Å]", "Ge": "1 Ga at 2.49 Å, 2 Sn at 2.97 Å and 6 Y (4 at 3.08 and 2 at 3.11 Å)"}, "lowest_mixture_of_other_formulas": [{"formula": "YGe", "space_group": "Cmcm", "share_of_atoms": 0.4, "formation_energy_eV_per_atom": -0.977, "structure_is_from": "the Materials Project"}, {"formula": "YGa2", "space_group": "P6/mmm", "share_of_atoms": 0.3, "formation_energy_eV_per_atom": -0.773, "structure_is_from": "the Materials Project"}, {"formula": "YSn2", "space_group": "Cmcm", "share_of_atoms": 0.3, "formation_energy_eV_per_atom": -0.639, "structure_is_from": "the Materials Project"}], "energy_above_that_mixture_meV_per_atom": 69}, "structure": {"origin_choice": 2, "cell": {"a": 4.236, "b": 8.656, "c": 6.337}, "sites": [["Y", "4e", 0.25, 0.5325, 0.2468], ["Ga", "2a", 0.25, 0.25, 0.5523], ["Sn", "2b", 0.25, 0.75, 0.7276], ["Ge", "2a", 0.25, 0.25, 0.9445]], "relaxed_in": "r²SCAN", "before_relaxation": {"source": "a calculated one from the Alexandria database", "space_group": "Pmmn", "origin_choice": 2, "cell": {"a": 4.252, "b": 8.685, "c": 6.369}, "sites": [["Y", "4e", 0.25, 0.5329, 0.2472], ["Ga", "2a", 0.25, 0.25, 0.5514], ["Sn", "2b", 0.25, 0.75, 0.7305], ["Ge", "2a", 0.25, 0.25, 0.946]]}}, "notes_on_the_results": {"notes": ["The formation energy is relative to hcp Y (ferromagnetic in r²SCAN, unlike the real metal; the moments lower that metal by about 40 meV per Y atom), α-Ga, grey Sn and diamond Ge.", "No lower state came from starting with parallel or opposed spins."]}, "run_times": {"relaxation_and_ground_state": ["The learned potential PET-MAD, first guess at the structure, which DFT may not use (10 atoms): 11 s on 4 vCPUs (AMD EPYC).", "r²SCAN single point, 10 runs (10 atoms): from 6 s (144 k-points, light settings) to 33 s (140 k-points, spin-polarised, light settings) on 4 vCPUs (AMD EPYC), summing to 3.3 min.", "r²SCAN single point, 3 runs (spin-polarised, light settings): from 9 s (10 atoms, 140 k-points) to 13 s (20 atoms, 72 k-points) on 16 vCPUs (AMD EPYC), summing to 34 s.", "r²SCAN relaxation, 2 runs (10 atoms): 11 s (144 k-points, 6 steps) and 17 s (360 k-points, 5 steps) on 16 vCPUs (AMD EPYC).", "r²SCAN single point with band energies (10 atoms, 200 k-points, bands at 198 k-points): 10 s on 16 vCPUs (AMD EPYC).", "r²SCAN single point with density of states (10 atoms, 108 k-points, 864-point k-mesh for the density of states): 9 s on 16 vCPUs (AMD EPYC).", "r²SCAN+SOC single point with density of states (10 atoms, 108 k-points, 864-point k-mesh for the density of states): 35 s on 16 vCPUs (AMD EPYC).", "Together these used 45 vCPU-minutes."]}}